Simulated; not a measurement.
{"formula": "InAl3As4", "space_group": "P-43m", "property": "point defect", "of": {"defect": "As on In's site"}, "method": {"name": "r²SCAN supercell at one k-point, searched from several starting structures in PBEsol, corrected for its size, and set against HSE06's band edges, with the energies of the states that are stable or nearly so from a larger supercell of 96 atoms", "program": "VASP 6.6.1, with our DFT code for the band edges and the permittivity, and pydefect 0.10.1 for the correction", "known_error": "This sort of defect wasn't checked systematically, but donors' levels deeper than 0.1 eV were 0.4 eV from measured ones on average, and anion vacancies' 0.6 eV; formation energies were 0.5 eV off for Schottky and Frenkel pairs, nearly all in halides, and a like calculation of neutral oxygen vacancies was 0.8 eV off; those tests had no larger supercell."}, "notes": ["The remaining notes are on the crystal's structure and ground state.", "The gap in r²SCAN is typically 20 to 30% too narrow, by our tests."], "caution": "Some of these results are doubtful; see the notes after them.", "structure": {"cell": {"a": 5.78}, "sites": [["In", "1a", 0, 0, 0], ["Al", "3c", 0, 0.5, 0.5], ["As", "4e", 0.2606, 0.2606, 0.2606]], "relaxed_in": "r²SCAN", "starting_structure": "an ordered model of a disordered alloy, made by putting other elements into a structure from the Materials Project or the Crystallography Open Database and relaxing it with the learned potential PET-OMat"}, "values": {"host_band_gap_eV": 2.18, "stable_charges": [2, 1, 0, -1], "transition_levels": [{"charges": "+2/+1", "above_valence_band_eV": 0.58, "below_conduction_band_eV": 1.6}, {"charges": "+1/0", "above_valence_band_eV": 1.04, "below_conduction_band_eV": 1.13}, {"charges": "0/-1", "above_valence_band_eV": 2.14, "below_conduction_band_eV": 0.04}], "formation_energy_with_fermi_level_at_valence_band_top_eV": {"+2": -0.21, "+1": 0.37, "0": 1.42, "-1": 3.55, "-2": 5.74}, "formation_energy_with_fermi_level_in_mid_gap_eV": 1.42, "growth_for_these_energies": {"favours_the_defect": "most", "chemical_potentials_from_elements_at_0_K_eV": {"As": 0.0, "In": -0.78}, "in_equilibrium_with": ["the phases into which the crystal would decompose, in its place", "elemental As", "solid AlAs from the Materials Project"]}, "opposite_growth": {"chemical_potentials_from_elements_at_0_K_eV": {"As": -0.78, "In": 0.0}, "in_equilibrium_with": ["the phases into which the crystal would decompose, in its place", "elemental In", "solid AlAs from the Materials Project"], "adds_to_formation_energy_eV": 1.56}, "unpaired_electrons": {"+2": 0, "+1": 1, "0": 0, "-1": 1}, "capture_of_a_carrier": {"charge_before": 1, "captures": "electron", "zero_phonon_line_eV": 1.13, "relaxation_energy_eV": 0.17, "mean_phonon_energy_meV": 30, "huang_rhys_factor": 5.7, "classical_barrier_to_nonradiative_capture_eV": 1.34, "emission_peak_if_radiative_eV": 0.96, "emission_width_at_300_K_eV": 0.23}}, "ground_state": {"method": "r²SCAN", "program": "our DFT code", "energy_above_hull_meV_per_atom": 11, "magnetic_order": "none"}, "notes_on_the_results": {"notes": ["Charges from +2 to −2 were calculated, in a supercell of 48 atoms whose images lie 10.0 Å apart. There, at one mean-value k-point, away from Γ, VASP relaxed 14 defect structures with PBEsol, and then, with r²SCAN, the best at each charge that the defect held. A relaxation stops, often at its first step in the second functional, once it is predicted to gain under 4 meV more in the first or 8 meV in the second, and that gain is counted. One that runs out of steps may have up to 50 meV left. The size correction (after Kumagai and Oba) uses a static permittivity of 11.2.", "Aligned by the mean electrostatic potential, HSE06's valence-band top lies 0.21 eV below r²SCAN's, and its conduction-band bottom 0.08 eV above r²SCAN's, whose gap is 1.88 eV with the supercell's settings. Unless it is said below, a deep level stays put while those edges move, so its depth changes by that edge's shift.", "With r²SCAN, VASP also relaxed the states that are stable or nearly so in a larger supercell, of 96 atoms whose images lie 14.2 Å apart, and corrected them likewise. That changed their energies by +0.05 eV at +2, 0.00 eV at +1, −0.02 eV at 0, −0.04 eV at −1 and +0.02 eV at −2. The results include those changes, while the structures, the relaxation that follows a capture and any other state's energy are the first cell's. Counting from the valence-band top, the first cell alone gave (+2/+1) at 0.62 eV; (+1/0) at 1.07 eV; (0/−2) at 2.14 eV.", "At a charge of +2, it has 4 As at 2.48 Å, where In had 4 As at 2.61 Å. At a charge of +1, with one unpaired electron and 77% of the atoms' spin on five As, it has 4 As at 2.54 Å, where In had 4 As at 2.61 Å. At a charge of 0, it has 4 As at 2.62 Å, where In had 4 As at 2.61 Å. At a charge of −1, with one unpaired electron and 51% of the atoms' spin on two As, it has 3 As at 2.52 to 2.56 Å, where In had 4 As at 2.61 Å (of which 1 As is now 3.43 Å away), and lies 1.1 Å off the site.", "These energies put the crystal 11 meV per atom above its competing phases of other formulas, which is within the functional's error, so it is taken as level with them, which narrows the chemical potentials' range or fixes them.", "At a charge of +1 the defect can capture an electron from the conduction-band bottom, which frees 1.13 eV. The atoms then move, by 1.8 amu^½ Å in mass-weighted distance, and give 0.17 eV to phonons, so the emission peaks at 0.96 eV. Of that relaxation, 0.04 eV is the correction for the cell's size, mostly for the ions' polarisation beyond it. The motion and its forces are only those within the cell. By the forces that set off that motion, the phonons' mean energy is 30 meV, and so the Huang–Rhys factor is 5.7. That makes the band 0.17 eV wide at half its height in the cold, and 0.23 eV at 300 K. The two states' parabolas cross 1.3 eV up, which is the classical barrier to capture without light. Any error in HSE06's gap passes into these energies. Stiff modes rule the phonons' mean energy, so the Huang–Rhys factor is a lower bound. In our tests in GaN, this method's emission peaks were 0.15 to 0.9 eV too low.", "With the Fermi level less than 0.10 eV above the valence-band top its energy is below zero, so it would form until it had pushed the Fermi level back.", "At a charge of −2, where it isn't stable, the last carriers may be the band's own, which only so small a cell holds near the defect. The level (0/−1) lies inside r²SCAN's own conduction band, and would leave the gap if it moved with that edge to HSE06's. The level (0/−1) lies so near the conduction-band bottom that the charge −1 may not be stable. Only the nearest neighbours are listed, so longer bonds may be left out."]}, "run_times": {"this_property": ["Our DFT code, r²SCAN single point (8 atoms, 54 k-points): 5 s on 4 vCPUs (AMD EPYC).", "Our DFT code, HSE06 single point (8 atoms, 54 k-points): 14 s on 16 vCPUs (AMD EPYC).", "Our DFT code, r²SCAN single point with band energies (8 atoms, 5×5×5 k-mesh, bands at 4 k-points): 5 s on 4 vCPUs (AMD EPYC).", "Our DFT code, r²SCAN DFPT Γ-point phonons, permittivity and Born charges with their ground state (8 atoms, 5×5×5 k-mesh, further k-points of its own for the field's response): 29 s on 16 vCPUs (AMD EPYC).", "pydefect, finite-size charge corrections, 19 runs: 2 to 3 s each on 4 vCPUs (AMD EPYC), summing to 44 s.", "Its runs, timed or not, include those on the perfect crystal, and any on an element, but not those behind its hull of competing phases."]}}